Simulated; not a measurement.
{"formula": "LiPb2MnO6", "space_group": "R3", "property": "orbital make-up of the electronic states", "method": {"name": "r²SCAN, with Löwdin's projections of the states", "program": "our DFT code", "known_error": "In our tests on 61 crystals, our DFT code and VASP agreed within 0.05 eV on a centre and 1 point on a share nine times in ten, but another choice of orbitals often changes a share by 10 to 60% of itself, and typically moves a centre by 0.1 eV, or by 0.3 for an early metal's d and 0.7 for a metal's p."}, "notes": ["Our DFT code projects the states on free atoms' orbitals, made orthogonal by Löwdin's method, and our own script averages over energy, so counts and shares are approximate.", "A shell's centre is the mean energy of the middle 80% of its filled states, over all its element's atoms, and its marks are the means around their 10% and 90% points. Its count includes its share of the bonds, so a formally empty shell has one too.", "What a shell has below the lowest energy that is counted, as in the 2s bands of N, O and F, is left out, so its count can be short.", "Energies are from the Fermi level, and states are counted down to −12 eV, or −17 for Pb 6s. A shell may have gaps between its marks, so its centre is a mean and needn't be a level. Weight in a distant band can pull a mark far out, and the centre too.", "Densities of states are of both spins, and are converged to about 5%, except beside narrow peaks and in dips. Those at the Fermi level are averaged over about 0.1 eV, so beside a steep edge they take in its tail.", "The rest of the states lies in shells that aren't named, such as most elements' outer s, or in no orbital, as between the atoms. Most metals' empty p shells aren't projected on, so their neighbours' counts and shares take in part of that weight.", "These states are calculated without spin–orbit coupling, which would split Pb 6p.", "The remaining notes are on the crystal's structure and ground state.", "Without a U, r²SCAN can turn an insulating oxide or halide with moments into a metal.", "r²SCAN can give a metal moments that are too large, or that the real one lacks, and can choose the wrong order."], "structure": {"cell": {"a": 5.366, "c": 14.303}, "sites": [["Li", "3a", 0, 0, 0], ["Pb", "3a", 0, 0, 0.2272], ["Pb", "3a", 0, 0, 0.7415], ["Mn", "3a", 0, 0, 0.5257], ["O", "9b", 0.0251, 0.2948, 0.6104], ["O", "9b", 0.0823, 0.7357, 0.1224]], "relaxed_in": "r²SCAN", "starting_structure": "a calculated one from the Alexandria database"}, "values": {"filled_shells": {"Pb 6s": {"electrons_per_atom": 1.2, "centre_eV": -7.3, "lower_mark_eV": -8.8, "upper_mark_eV": -1.5}, "Pb 6p": {"electrons_per_atom": 0.9, "centre_eV": -4.5, "lower_mark_eV": -6.0, "upper_mark_eV": -2.4}, "Mn 3d": {"electrons_per_atom": 4.8, "centre_eV": -3.98, "lower_mark_eV": -6.0, "upper_mark_eV": -1.5}, "O 2p": {"electrons_per_atom": 4.9, "centre_eV": -3.56, "lower_mark_eV": -6.2, "upper_mark_eV": -1.8}}, "states_at_the_fermi_level_per_eV_per_atom": 0.1, "mean_states_per_eV_per_atom_in_ranges_from_the_fermi_level": {"−1.5 to 0 eV": 0.17, "−0.3 to 0 eV": 0.15, "0 to 0.3 eV": 0.08, "0 to 1.5 eV": 0.15}, "shares_at_the_fermi_level_percent": {"O 2p": 56, "Pb 6s": 27, "Mn 3d": 9, "Pb 6p": 3, "the rest": 5}, "states_at_the_fermi_level_per_eV_per_atom_of_its_element": {"Pb 6s": 0.14, "Pb 6p": 0.016, "Mn 3d": 0.093, "O 2p": 0.095}}, "ground_state": {"method": "r²SCAN", "program": "our DFT code", "energy_above_hull_meV_per_atom": 64, "magnetic_order": "ferromagnetic"}, "notes_on_the_results": {"notes": ["Within 1.5 eV of the Fermi level the density of states, per eV and atom and averaged over about 0.1 eV, is highest (0.69) at −1.45 eV. Unaveraged, it is under 0.002, as in a gap or a very light band, from about −1.22 to −0.97 eV."]}, "run_times": {"this_property": ["Our DFT code, r²SCAN single point with density of states (10 atoms, 8×8×8 k-mesh, 15×15×15 k-mesh for the density of states, spin-polarised): 75 s on 16 vCPUs (AMD EPYC)."]}}